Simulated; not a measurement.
{"material": "amorphous SiO₂/largely crystalline HfO₂ with an oxide layer of 75% B and 25% Hg", "family": "dipole layers between amorphous silica and largely crystalline hafnia", "design": {"dopant": "Hg", "codopant": "B", "share": 75}, "added_cations_1e14_per_cm2": {"B": 5.44, "Hg": 1.81}, "method": "Learned potentials made this structure. NEP89 quenched the two films, and PET-MAD relaxed them, and then, with every mass set to 25 u, melted the middle of the stack at 5000 K, held it at 3200 K for 4.5 ps, cooled it to 1400 K in 9 ps and then to 100 K, and relaxed it. r²SCAN at 500 eV (PAW, Γ point, dipole correction) then relaxed it for up to 12 steps, towards 0.12 eV/Å. Atoms tagged 0 stayed where the potentials put them, and those tagged 2 moved as one body. The undoped stacks' and crystalline oxides' values were calculated beforehand in the DFT code, with the same PAW files. A threshold shift is the vacuum step of a blank, which is the same stack with a layer of HfO₂, less this stack's.", "check_against_measurements": "This method missed its check: for six elements, differences between mean shifts were 0.32 V off, where 0.25 was allowed and predicting no change gives 0.44. That supports a large change's direction, and not its size. The other quantities are unchecked. No measured shift was compared for B. No measured shift was compared for Hg.", "limits": "There is no silicon channel, gate metal or fixed charge, and the layer was put at the interface by hand. The potentials have no explicit long-range electrostatics. PET-MAD's energies favour large dipoles more than r²SCAN's do, so it probably exaggerates differences between layers. The slab's free faces can set its gap. The melt's height is fixed by an assumed volume for each oxide, which the added thickness mostly repeats.", "note": "This is one small glass. Its step scatters from glass to glass by 0.6 to 1.2 V, depending on the layer, so only the mean of many is a prediction. A state's shares are as the DFT code divides it among the atoms, and another division would give other shares.", "zero_of_the_shifts": "The blank only adds HfO₂ to HfO₂, which should shift nothing, yet its vacuum step lies 0.26 ± 0.05 V from that of the stack with no layer, for an unknown cause. So the zero of these shifts is unsure by about that much, and those from the blank were mostly more negative than the measured ones.", "threshold_shift_of_all_cells_V": {"mean": -0.563, "standard_error": 0.1, "cells": 96, "mean_from_the_stack_with_no_layer": -0.303}, "r2SCAN": {"vacuum_step_hafnia_less_silica_eV": -1.715, "slab_gap_eV": 2.219, "highest_filled_state_shares": {"Si": 0.0, "O": 0.94, "Hf": 0.05, "B": 0.0, "Hg": 0.0}, "lowest_empty_state_shares": {"Si": 0.01, "O": 0.42, "Hf": 0.02, "B": 0.03, "Hg": 0.52}, "threshold_shift_V": 0.175, "largest_force_left_eV_per_angstrom": 1.016, "dopants": {"B": {"effective_coordination_number": 2.93, "oxygen_bond_angstrom": 1.364, "share_of_its_oxygens_on_Si": 0.29, "share_of_its_oxygens_on_Hf": 0.65}, "Hg": {"effective_coordination_number": 2.69, "oxygen_bond_angstrom": 2.167, "share_of_its_oxygens_on_Si": 0.6, "share_of_its_oxygens_on_Hf": 0.4}}, "Si_O_Si_bridges": 42, "oxygens_on_one_Si": 12, "O_O_bonds": 0}, "structure_from_the_learned_potentials": {"cell_angstrom": [10.5, 10.5, 29.0], "elements": "Si O Si O O O O Si Si Si O Si Si O O O O O Si O O O Si Si O O Si O O Si Si O Si O O O O O Si O O Si O O O O O Si Si O O O O Si Si O O O O O O Si Si O O O O Si O Si O O O Hf Hf O Hf Hf O Hf Hf O O O O O O O O O Hf Hf Hf O O O O O O O Hf Hf Hf Hf O O O O Hf O O O Hf O O Hf O O O O O Hf O O O O O Hf O O O O Hf O Hf Hf Hf Hf O O O O O Hf O O B O O B O Hg O B O B O O Hg O B O B", "tags": "1111100100001101100111010101011000010011100001010010110000011100101110112221112112112111112221111212111212121111121222121121221211121111121112211111111111111111111", "positions_angstrom": [[6.415, 6.876, 9.693], [0.218, 9.423, 11.848], [1.868, 4.45, 10.714], [5.424, 10.415, 11.568], [7.229, 0.392, 9.813], [4.228, 0.771, 6.029], [3.615, 0.023, 8.384], [10.067, 6.158, 10.099], [8.544, 1.323, 6.145], [1.654, 8.799, 6.649], [7.317, 7.693, 6.126], [6.32, 3.353, 6.181], [7.763, 4.52, 10.985], [7.133, 3.258, 10.178], [10.498, 6.438, 8.57], [6.775, 5.835, 10.897], [9.056, 4.906, 10.108], [3.289, 8.769, 6.48], [4.272, 9.977, 6.999], [6.626, 8.39, 10.166], [0.088, 1.57, 11.934], [9.255, 7.656, 13.303], [1.027, 1.058, 5.86], [5.835, 3.005, 9.239], [3.034, 5.487, 8.046], [4.826, 2.027, 10.066], [7.544, 6.204, 6.769], [9.385, 7.498, 10.683], [8.376, 9.32, 8.009], [4.761, 1.423, 11.594], [8.007, 4.095, 14.15], [3.107, 3.1, 7.155], [0.102, 6.146, 6.99], [7.594, 2.522, 5.596], [7.888, 10.376, 5.729], [9.015, 3.028, 14.861], [9.104, 5.886, 6.462], [1.35, 9.315, 8.191], [1.719, 2.936, 15.674], [9.834, 0.133, 9.79], [0.82, 5.656, 10.984], [2.081, 4.222, 7.69], [1.308, 1.248, 7.466], [0.946, 4.78, 6.683], [2.177, 1.953, 5.082], [1.98, 2.427, 14.11], [8.712, 1.345, 7.789], [6.784, 9.793, 10.937], [7.343, 9.203, 6.729], [6.665, 4.953, 6.188], [5.663, 2.405, 12.508], [1.139, 9.95, 5.602], [6.772, 1.137, 14.192], [4.045, 5.542, 9.285], [8.544, 0.18, 8.913], [5.803, 9.532, 7.121], [6.145, 2.661, 7.66], [0.892, 7.412, 6.341], [7.179, 6.339, 8.348], [0.404, 7.184, 15.535], [1.563, 3.786, 9.217], [0.384, 0.31, 10.994], [2.012, 0.276, 8.577], [4.918, 3.121, 5.344], [3.303, 5.21, 10.668], [10.025, 1.533, 5.5], [1.76, 0.565, 10.138], [9.357, 8.498, 11.979], [5.153, 4.432, 9.036], [3.613, 2.255, 5.855], [4.822, 6.934, 9.37], [8.052, 9.532, 11.925], [2.109, 9.693, 22.069], [9.115, 8.021, 23.199], [0.376, 5.585, 21.591], [0.511, 9.088, 19.688], [9.132, 2.649, 20.946], [6.345, 10.183, 15.466], [9.125, 4.595, 22.096], [3.659, 4.474, 17.588], [5.468, 7.745, 19.373], [7.366, 6.776, 23.327], [4.736, 9.68, 14.444], [7.432, 1.148, 20.729], [5.614, 1.629, 22.773], [2.343, 10.03, 17.738], [3.667, 8.955, 19.711], [1.931, 4.736, 18.383], [2.294, 1.636, 19.14], [5.576, 4.184, 18.128], [3.856, 0.294, 22.606], [7.358, 0.293, 22.618], [5.613, 8.03, 23.193], [3.907, 6.333, 19.632], [3.873, 3.654, 20.566], [1.781, 7.36, 17.6], [3.167, 2.945, 16.428], [3.868, 9.216, 23.909], [0.62, 1.927, 16.428], [9.116, 1.625, 22.789], [0.664, 0.441, 18.824], [4.032, 0.248, 18.778], [8.879, 7.288, 15.231], [3.876, 5.588, 21.589], [0.364, 3.636, 20.597], [2.115, 1.629, 22.771], [7.3, 6.655, 19.663], [2.104, 7.122, 21.392], [9.228, 2.711, 16.91], [4.036, 1.054, 20.785], [1.087, 4.426, 15.762], [5.102, 7.703, 17.392], [2.11, 2.674, 20.943], [5.626, 4.602, 22.086], [6.503, 3.499, 14.368], [0.355, 0.291, 22.616], [5.606, 7.122, 21.387], [3.866, 6.774, 23.33], [3.296, 1.516, 12.301], [0.361, 9.211, 23.918], [5.571, 2.005, 19.029], [7.302, 0.51, 18.644], [7.355, 9.214, 23.918], [5.54, 0.275, 17.175], [2.125, 4.599, 22.088], [0.366, 6.77, 23.336], [7.39, 3.676, 20.548], [7.381, 5.586, 21.589], [0.306, 6.378, 19.65], [9.255, 7.002, 17.399], [2.314, 9.777, 14.661], [5.615, 9.694, 22.057], [1.375, 8.818, 16.167], [5.854, 9.752, 19.354], [0.521, 5.677, 17.271], [9.101, 7.629, 19.282], [5.613, 2.706, 21.04], [2.112, 8.025, 23.198], [9.584, 4.344, 17.753], [10.32, 9.787, 17.282], [0.357, 1.119, 20.801], [9.119, 7.118, 21.391], [9.109, 9.689, 22.072], [2.039, 7.824, 19.482], [8.319, 0.421, 16.583], [8.144, 5.511, 14.876], [6.147, 2.99, 18.174], [9.89, 9.789, 15.091], [7.392, 8.542, 15.519], [3.545, 9.255, 14.848], [9.378, 1.633, 18.793], [4.822, 6.054, 13.386], [8.344, 9.397, 19.007], [9.436, 10.182, 16.325], [8.18, 4.196, 12.511], [2.407, 2.466, 12.798], [1.974, 3.474, 11.973], [3.942, 5.922, 16.318], [10.06, 0.942, 13.8], [7.246, 2.526, 17.539], [6.283, 2.302, 13.722], [3.441, 8.108, 15.694], [4.217, 7.231, 16.493]]}, "structure_after_r2SCAN": {"cell_angstrom": [10.5, 10.5, 29.0], "elements": "Si O Si O O O O Si Si Si O Si Si O O O O O Si O O O Si Si O O Si O O Si Si O Si O O O O O Si O O Si O O O O O Si Si O O O O Si Si O O O O O O Si Si O O O O Si O Si O O O Hf Hf O Hf Hf O Hf Hf O O O O O O O O O Hf Hf Hf O O O O O O O Hf Hf Hf Hf O O O O Hf O O O Hf O O Hf O O O O O Hf O O O O O Hf O O O O Hf O Hf Hf Hf Hf O O O O O Hf O O B O O B O Hg O B O B O O Hg O B O B", "tags": "1111100100001101100111010101011000010011100001010010110000011100101110112221112112112111112221111212111212121111121222121121221211121111121112211111111111111111111", "positions_angstrom": [[6.407, 6.88, 9.678], [0.246, 9.419, 11.835], [1.861, 4.447, 10.716], [5.466, 10.414, 11.592], [7.243, 0.375, 9.834], [4.228, 0.771, 6.029], [3.615, 0.023, 8.384], [10.067, 6.151, 10.082], [8.544, 1.323, 6.145], [1.654, 8.799, 6.649], [7.317, 7.693, 6.126], [6.32, 3.353, 6.181], [7.754, 4.541, 10.911], [7.124, 3.241, 10.183], [10.498, 6.438, 8.57], [6.76, 5.836, 10.884], [9.041, 4.915, 10.045], [3.289, 8.769, 6.48], [4.272, 9.977, 6.999], [6.609, 8.377, 10.194], [0.113, 1.588, 11.894], [9.309, 7.571, 13.212], [1.027, 1.058, 5.86], [5.825, 2.995, 9.235], [3.034, 5.487, 8.046], [4.855, 2.002, 10.088], [7.544, 6.204, 6.769], [9.386, 7.503, 10.63], [8.376, 9.32, 8.009], [4.748, 1.38, 11.594], [8.233, 4.146, 14.065], [3.107, 3.1, 7.155], [0.102, 6.146, 6.99], [7.594, 2.522, 5.596], [7.888, 10.376, 5.729], [9.236, 3.088, 14.745], [9.104, 5.886, 6.462], [1.35, 9.315, 8.191], [1.938, 3.092, 15.656], [9.844, 0.107, 9.78], [0.775, 5.613, 11.004], [2.081, 4.222, 7.69], [1.308, 1.248, 7.466], [0.946, 4.78, 6.683], [2.177, 1.953, 5.082], [2.285, 2.516, 14.143], [8.712, 1.345, 7.789], [6.806, 9.77, 10.945], [7.343, 9.203, 6.729], [6.665, 4.953, 6.188], [5.569, 2.374, 12.631], [1.139, 9.95, 5.602], [7.154, 1.072, 13.905], [4.029, 5.547, 9.294], [8.544, 0.18, 8.913], [5.803, 9.532, 7.121], [6.145, 2.661, 7.66], [0.892, 7.412, 6.341], [7.179, 6.339, 8.348], [0.587, 7.208, 15.406], [1.566, 3.785, 9.22], [0.401, 0.311, 10.968], [2.012, 0.276, 8.577], [4.918, 3.121, 5.344], [3.266, 5.249, 10.668], [10.025, 1.533, 5.5], [1.777, 0.568, 10.134], [9.392, 8.479, 11.929], [5.123, 4.412, 9.078], [3.613, 2.255, 5.855], [4.82, 6.932, 9.345], [8.078, 9.493, 11.929], [2.348, 9.769, 21.868], [9.354, 8.097, 22.998], [0.615, 5.661, 21.39], [0.699, 9.221, 19.492], [9.365, 2.748, 20.773], [6.595, 10.227, 15.352], [9.363, 4.671, 21.895], [3.831, 4.771, 18.046], [5.759, 7.89, 19.22], [7.605, 6.852, 23.126], [4.938, 9.832, 14.36], [7.644, 1.275, 20.552], [5.852, 1.705, 22.572], [2.601, 9.93, 17.679], [3.973, 9.006, 19.656], [1.95, 4.62, 18.273], [2.559, 1.686, 18.931], [5.811, 4.198, 17.731], [4.095, 0.37, 22.405], [7.596, 0.369, 22.417], [5.851, 8.106, 22.992], [4.166, 6.344, 19.371], [4.1, 3.826, 20.159], [2.105, 7.312, 17.446], [3.386, 3.313, 16.406], [4.106, 9.292, 23.708], [0.92, 2.034, 16.471], [9.355, 1.701, 22.588], [0.899, 0.587, 18.6], [4.28, 0.296, 18.61], [9.021, 7.349, 15.156], [4.115, 5.664, 21.388], [0.602, 3.715, 20.441], [2.354, 1.705, 22.57], [7.529, 6.805, 19.455], [2.343, 7.198, 21.191], [9.498, 2.844, 16.802], [4.274, 1.2, 20.602], [1.089, 4.469, 15.66], [5.226, 7.834, 17.264], [2.338, 2.742, 20.747], [5.865, 4.678, 21.885], [6.742, 3.357, 14.349], [0.594, 0.367, 22.415], [5.845, 7.197, 21.186], [4.104, 6.85, 23.129], [3.266, 1.464, 12.236], [0.6, 9.287, 23.717], [5.819, 2.093, 18.828], [7.573, 0.615, 18.497], [7.594, 9.29, 23.717], [5.668, 0.386, 16.948], [2.364, 4.675, 21.887], [0.605, 6.846, 23.135], [7.62, 3.782, 20.34], [7.62, 5.662, 21.388], [0.567, 6.516, 19.444], [9.458, 7.163, 17.269], [2.513, 9.795, 14.563], [5.853, 9.77, 21.856], [1.608, 8.771, 16.034], [6.14, 9.847, 19.131], [0.658, 5.761, 17.184], [9.35, 7.775, 19.139], [5.866, 2.782, 20.834], [2.35, 8.101, 22.997], [9.632, 4.503, 17.624], [10.629, 9.931, 17.022], [0.628, 1.223, 20.6], [9.357, 7.194, 21.19], [9.348, 9.765, 21.871], [2.246, 8.038, 19.303], [8.519, 0.437, 16.458], [8.199, 5.546, 14.843], [6.373, 3.017, 17.901], [9.877, 9.681, 14.916], [7.431, 8.484, 15.515], [3.765, 9.321, 14.7], [9.6, 1.77, 18.656], [4.954, 4.348, 15.067], [8.667, 9.568, 18.858], [9.618, 10.181, 16.157], [8.206, 4.224, 12.442], [2.479, 2.477, 12.783], [1.999, 3.473, 11.98], [4.109, 5.951, 16.338], [9.9, 0.885, 13.671], [7.494, 2.546, 17.303], [6.473, 2.17, 13.597], [3.699, 8.057, 15.396], [4.399, 7.319, 16.365]]}, "run_times": ["melt and quench of 2 cells with the learned potential PET-MAD, 64 runs (163 atoms): 2,008 to 6,392 s each on 4 vCPUs (AMD EPYC, Intel Xeon).", "r²SCAN relaxation, 120 runs (163 atoms): 135 to 1,587 s each on 16 vCPUs (AMD EPYC, Intel Xeon).", "HSE06 single point, 3 runs (163 atoms): 745 to 1,022 s each on 16 vCPUs (Intel Xeon)."]}